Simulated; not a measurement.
{"formula": "VSbO2Cl", "space_group": "P2_1/m", "property": "Mössbauer parameters", "of": {"nucleus": "121Sb"}, "method": {"name": "r²SCAN", "program": "dft", "known_error": "In our tests its isomer shifts missed 16 measured ones by 0.5 mm/s on average, and its quadrupole couplings missed 83 measured ones of various elements, three of them Sb's, by 10% in the median."}, "notes": ["The parameters are for atoms at rest. Velocities are for the γ ray of 37.13 keV. They are calculated without the U, on the structure and in the magnetic order that r²SCAN+U gave. The coupling is eQVzz, for the ground level's tabulated quadrupole moment Q of −543 mb (Stone, IAEA, INDC(NDS)-0833, 2021).", "The hyperfine field rests on the calculated magnetic order, leaves out its orbital and dipolar parts, and isn't given as a value. At Sb in Pd₂MnSb it was 15% too large (Phys. Rev. C 13, OSTI 7362589).", "The isomer shift is against InSb, from the density at the nucleus by a straight line that is fitted to the measured shifts of 16 sites. In our tests that line put InSb itself at +0.47 mm/s, and not at zero. How well it ranks similar crystals hasn't been tested.", "Spin–orbit coupling is left out, which can move the gradients at and beside Sb. In our tests it moved some heavy elements' by next to nothing, and Bi's in Bi₂Se₃ by over half.", "The gradients are those of the magnetic state, whose order, uneven filling of the orbitals or slight distortion can give a site a gradient or an asymmetry that the structure's symmetry forbids.", "The remaining notes are on the crystal's structure and ground state.", "In our tests on oxides, the gap in r²SCAN with a U missed measured ones by 0.5 eV on average, and was about as often too wide as too narrow.", "r²SCAN+U can choose the wrong magnetic order, or give one to a crystal that really has none."], "structure": {"cell": {"a": 5.127, "b": 4.22, "c": 7.383, "beta": 94.45}, "sites": [["V", "2e", 0.0261, 0.25, 0.3741], ["Sb", "2e", 0.2241, 0.25, 0.9046], ["O", "2e", 0.0136, 0.25, 0.6652], ["O", "2e", 0.932, 0.25, 0.0842], ["Cl", "2e", 0.5043, 0.25, 0.3301]], "relaxed_in": "r²SCAN+U (U = 1 eV on V)", "starting_structure": "a calculated one from the Open Quantum Materials Database"}, "values": {"sites": {"Sb": {"isomer_shift_mm_per_s": -5.29, "quadrupole_coupling_mm_per_s": 14.61, "Vzz_1e21_V_per_m2": -33.3, "asymmetry": 0.66, "Vzz_axis": "at 39° to its shortest bond (to O)", "contact_hyperfine_field_T": null}}}, "ground_state": {"method": "r²SCAN+U", "program": "dft", "energy_above_hull_meV_per_atom": 190, "magnetic_order": "antiferromagnetic"}, "notes_on_the_results": {"notes": ["At Sb the calculation gives a contact hyperfine field of size 2.9 T.", "By Löwdin's projections, Sb's valence shell holds 1.74 s and 1.90 p electrons, of which the p orbital along the axis of Vzz holds 0.80 electrons, and the two across it 0.55 each on average. These counts move charge from anions to cations, so they compare only between sites with like neighbours, and to about 0.03 electron. In our tests such counts followed large changes of a gradient, but not always those of about 10%. In a few test crystals an s electron was worth about −19 mm/s of shift, and a p electron +1."]}, "run_times": {"this_property": ["r²SCAN single point (10 atoms, 60 k-points, spin-polarised): 22 s on 4 vCPUs (Intel Xeon).", "r²SCAN single point (10 atoms, 240 k-points, spin-polarised): 15 s on 16 vCPUs (Intel Xeon).", "r²SCAN single point with electric field gradients (10 atoms, 240 k-points, spin-polarised): 26 s on 16 vCPUs (Intel Xeon).", "r²SCAN single point (10 atoms, 240 k-points, spin-polarised): 54 s on 16 vCPUs (Intel Xeon).", "Together these used 27 vCPU-minutes."]}}